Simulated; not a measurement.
{"formula": "K2NaInH6", "space_group": "Fm-3m", "property": "effective masses", "method": {"name": "r²SCAN without spin–orbit coupling or phonons, as the bare bands' conductivity masses, averaged over each edge's carriers at 300 K", "program": "The DFT code and BoltzTraP2 26.3.1", "known_error": "In our tests against HSE06 with spin–orbit coupling, r²SCAN's mean masses were 8% off for the electrons of 12 semiconductors and 13% off for the holes of nine, which were mostly too light."}, "notes": ["The distance to the next band is the least at one k-point, among the states within 0.1 eV of the edge.", "The remaining notes are on the crystal's structure and ground state.", "The gap in r²SCAN is typically 20 to 30% too narrow, by our tests."], "structure": {"cell": {"a": 8.389}, "sites": [["K", "8c", 0.25, 0.25, 0.25], ["Na", "4a", 0, 0, 0], ["In", "4b", 0.5, 0.5, 0.5], ["H", "24e", 0.2676, 0, 0]], "relaxed_in": "r²SCAN", "starting_structure": "a calculated one from the Alexandria database"}, "values": {"electron_mass_mₑ": 0.36, "electron_density_of_states_mass_mₑ": 0.36, "effective_density_of_conduction_states_at_300_K_per_cm3": 5.4e+18, "conduction_bottom_at": "Γ", "distance_to_the_next_conduction_band_eV": 3.69, "hole_mass_mₑ": 0.83, "hole_density_of_states_mass_mₑ": 1.9, "effective_density_of_valence_states_at_300_K_per_cm3": 6.6e+19, "valence_top_at": "X", "distance_to_the_next_valence_band_eV": 1.46}, "ground_state": {"method": "r²SCAN", "program": "dft", "energy_above_hull_meV_per_atom": 16, "magnetic_order": "none"}, "run_times": {"this_property": ["r²SCAN single point with band energies, 4 runs (10 atoms, 4×4×4 k-mesh): from 6 s (bands at 20 k-points) to 14 s (bands at 107 k-points) on 4 vCPUs (Intel Xeon), summing to 38 s.", "r²SCAN single point with band energies, 2 runs (10 atoms, 4×4×4 k-mesh, bands at 320 k-points): 8 to 10 s each on 16 vCPUs (Intel Xeon).", "BoltzTraP2, band interpolation and Boltzmann transport (10 atoms, 3 bands, 195 irreducible k-points): 8 s on 4 vCPUs (AMD EPYC).", "Together these used 7.9 vCPU-minutes."]}}